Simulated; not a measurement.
{"material": "amorphous Fe₇₃B₂₂Si₅", "nominal_atomic_percent": {"B": 22.0, "Fe": 73.0, "Si": 5.0}, "how_its_cells_were_made": "The learned potential PET-OMat-S 1.0 cooled 4 melts of about 100 atoms (starting temperature 2400 to 2500 K) at 65 to 70 K/ps, with its pressure corrected to DFT's, to 45% of their starting temperature, and then to 300 K in a few ps. VASP, in r²SCAN at one k-point, with collinear spin from a ferromagnetic start, then relaxed each glass's atoms and volume at 0 K. So fast a quench leaves more disorder than a real glass has, and the composition may really crystallise or unmix.", "cell": "Number 2 of 4. One cell's values scatter about the glass's.", "atoms_in_the_cell": {"B": 22, "Fe": 73, "Si": 5}, "structure": {"method": "A learned potential's quench, relaxed in r²SCAN by VASP.", "cubic_cell_side_angstrom": 10.137, "positions_angstrom": {"B": [[9.92, 6.08, 8.84], [9.88, 2.66, 0.25], [2.33, 0.81, 10.06], [2.39, 5.97, 0.82], [0.71, 7.54, 8.2], [4.29, 2.9, 9.12], [8.5, 1.9, 4.9], [6.0, 1.31, 1.75], [8.97, 7.47, 7.91], [3.53, 9.26, 7.39], [6.9, 1.32, 7.99], [6.74, 5.17, 8.87], [2.7, 2.57, 9.71], [2.58, 8.03, 4.77], [1.09, 2.54, 6.92], [9.92, 0.26, 8.49], [5.2, 2.1, 5.04], [7.44, 4.01, 1.66], [0.98, 0.8, 7.15], [5.77, 6.59, 9.45], [2.09, 9.14, 3.59], [8.17, 10.02, 0.13]], "Fe": [[7.98, 6.68, 9.7], [1.73, 9.49, 8.47], [1.6, 4.21, 5.8], [9.34, 3.72, 5.77], [0.2, 0.43, 0.58], [1.89, 1.0, 3.4], [6.09, 5.37, 0.9], [4.14, 8.22, 3.42], [8.53, 1.75, 9.21], [6.86, 0.86, 6.02], [4.16, 5.67, 2.68], [6.44, 5.08, 3.52], [1.87, 4.82, 2.43], [1.61, 2.32, 1.38], [5.16, 9.56, 1.7], [0.97, 1.91, 8.9], [5.61, 3.24, 2.37], [7.93, 8.21, 6.04], [4.18, 7.47, 8.39], [3.02, 2.21, 5.53], [6.24, 7.4, 2.29], [6.19, 3.17, 9.98], [7.34, 3.38, 7.77], [9.68, 8.57, 9.57], [9.03, 1.51, 6.95], [0.44, 7.94, 4.68], [5.16, 2.47, 7.16], [4.34, 4.18, 4.81], [8.51, 4.34, 9.92], [0.22, 9.05, 2.48], [6.85, 1.44, 3.67], [0.07, 5.58, 3.83], [0.22, 6.25, 6.48], [2.12, 6.01, 8.78], [8.31, 3.55, 3.53], [2.2, 7.64, 6.77], [3.64, 4.21, 0.62], [10.05, 9.07, 6.85], [0.5, 1.42, 5.24], [8.3, 5.79, 2.15], [5.95, 5.32, 6.48], [8.77, 9.96, 4.62], [4.17, 7.16, 0.69], [9.54, 1.37, 2.92], [2.67, 3.65, 7.93], [4.73, 4.93, 8.67], [7.57, 9.92, 2.14], [8.32, 7.71, 3.64], [2.19, 9.84, 5.73], [7.95, 2.06, 1.3], [3.33, 1.15, 8.01], [6.24, 0.72, 9.88], [4.13, 1.67, 0.83], [2.64, 9.69, 1.62], [6.24, 9.25, 4.21], [2.06, 7.29, 2.53], [1.16, 4.29, 10.1], [4.51, 0.24, 5.67], [4.42, 7.92, 5.97], [7.94, 9.53, 8.17], [9.78, 3.94, 1.81], [3.97, 9.55, 9.64], [4.35, 0.99, 3.36], [8.29, 5.55, 7.5], [5.57, 9.72, 7.74], [10.05, 3.94, 8.04], [6.82, 3.33, 5.32], [6.37, 8.5, 10.02], [6.56, 7.29, 7.71], [8.19, 5.73, 5.07], [2.48, 6.05, 4.65], [0.2, 6.37, 0.94], [1.9, 7.97, 0.14]], "Si": [[6.11, 7.01, 4.7], [8.49, 8.02, 1.33], [0.75, 3.2, 3.74], [3.32, 3.08, 2.9], [3.5, 5.61, 6.75]]}}, "density": {"method": "The volume that VASP's r²SCAN gave after the learned potential's quench.", "known_error": "Against 31 measured amorphous metals it was 3% high on average, and its root-mean-square error in a change was 9%.", "g_per_cm3": 7.1}}